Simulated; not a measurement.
{"formula": "Fr2NaScCl6", "space_group": "Fm-3m", "property": "refractive index and optical absorption", "method": {"name": "r²SCAN+rVV10 by independent particles, moved to HSE06's gap, without excitons, local fields, phonons or spin–orbit coupling", "program": "dft", "known_error": "In our tests on 54 crystals with direct gaps over 1.2 eV, it missed the refractive index measured below the gap by 3% on average, while Abbe numbers were about a quarter too high, and absorption near the edge was often only half the measured."}, "notes": ["The onsets rest on HSE06's gap, which is too narrow in such halides, and leave out excitons, which lower a real edge and so take back part of that error. In our tests on five, that gap lay from 1.5 eV under the measured edge of absorption to 0.3 above it.", "The remaining notes are on the crystal's structure and ground state.", "Nearly all the compounds of Fr from which the hull is built are copies of like elements' compounds, so a missing competing phase is likelier than usual.", "The gap of a halide in r²SCAN+rVV10 is typically 25 to 35% too narrow, by our tests."], "values": {"refractive_index_at_long_wavelengths": 1.73, "electronic_permittivity": 3.01, "refractive_index_at_589_nm": 1.76, "abbe_number": 40, "onset_of_direct_absorption_at_1_per_μm_eV": 5.66, "onset_above_band_gap_eV": 0.11, "onset_of_direct_absorption_at_10_per_μm_eV": 5.79, "direct_absorption_at_589_nm_per_μm": 0, "efficiency_of_an_ideal_solar_cell_0.5_μm_thick_by_direct_absorption_percent": 0.0}, "structure": {"cell": {"a": 10.484}, "sites": [["Fr", "8c", 0.25, 0.25, 0.25], ["Na", "4a", 0, 0, 0], ["Sc", "4b", 0.5, 0.5, 0.5], ["Cl", "24e", 0.2624, 0, 0]], "relaxed_in": "r²SCAN+rVV10", "starting_structure": "a guess, made by putting other elements into another crystal's structure, with its cell estimated from like compounds, by learned potentials and a fit to DFT's volumes"}, "ground_state": {"method": "r²SCAN+rVV10", "program": "dft", "energy_above_hull_meV_per_atom": 0, "magnetic_order": "none"}, "notes_on_the_results": {"notes": ["Every transition is moved up by 1.15 eV, which makes the least direct gap 5.56 eV, as in HSE06. That is also its band gap.", "The transition across r²SCAN+rVV10's least direct gap, at X, is forbidden or nearly so: its Kane energy 2|p|²/m is under 0.01 eV. The first transition at that point whose mean Kane energy is 1 eV or more lies 0.44 eV higher.", "Up to 13 eV, the mean ε₂, smoothed by 0.1 eV, has 6 peaks, of which the lowest in energy and the most prominent are 3.4 at 6.3 eV, 1.9 at 7.5 eV, 3.3 at 8.6 eV and 3.7 at 10.9 eV."]}, "run_times": {"this_property": ["HSE06 single point with band energies (10 atoms, 16 k-points, bands at 2 k-points): 12 s on 16 vCPUs (Intel Xeon).", "r²SCAN+rVV10 single point with independent-particle optics, 2 runs (10 atoms, 4×4×4 k-mesh): 38 s (1 k-point for the optics, 31 empty bands) and 98 s (57 empty bands, k·p interpolation between the k-points) on 4 vCPUs (Intel Xeon).", "Together these used 12 vCPU-minutes."]}}